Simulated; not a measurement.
{"material": "amorphous Si₇₇Zr₂₃ oxide", "family": "silicate glasses and oxynitrides", "design": {"base": "Si", "second": "Zr", "second_percent": 23, "third": null, "third_percent": 0, "fourth": null, "fourth_percent": 0, "nitrogen": 0}, "nominal_atomic_percent": {"O": 66.67, "Si": 25.67, "Zr": 7.67}, "method": "One cell of this glass, which learned potentials quenched from the melt and DFT then relaxed. One cell's values scatter about the glass's. Springs kept the hot anions from pairing. So fast a quench leaves more disorder than a real glass has, and the composition may really crystallise or unmix. VASP then calculated the cells in r²SCAN+rVV10 at one k-point, without spin. A cell counts as relaxed if no force is over 0.15 eV/Å. A learned potential proposes how the ions follow a strain or a field, and directions in which it slides are pinned. That can leave one cell's modulus a fifth too high. The moduli are Voigt's averages, an upper bound. Neighbours are counted within 1.32 times the cation's usual distance to its three nearest anions, and their means are over the cations. The mean bond length averages each kind of bond's median. The formation energy is from the elements' crystals and molecules, whose runs had their own cutoff and k-meshes, with no correction. The electrons' responses are plain r²SCAN's. The spectrum is of independent electrons on a finer mesh, with the empty bands raised by HSE06's shift. Tauc's line is fitted where α is 30,000 to 200,000 per cm, and no gap is given where it ends well below the cells' lowest transitions. The index is at 633 nm, from ε∞ in a finite field, with that spectrum's dispersion.", "check_against_measurements": {"summary": "Against measurements on dense films and bulk glasses of oxides and oxynitrides, this method's mean error, and its root-mean-square error in a change, were: density 1% low and 5% (45 cases); Young's modulus 18% low and 21% (29 cases); index 1% high and 3% (34 cases); dielectric constant κ 3% low and 37% (76 cases); Tauc gap 13% low and 23% (31 cases, and 1 with no value). Over amorphous materials of all sorts, they were 1% high and 2% for 50 bond lengths, and 1% high and 13% for 53 coordination numbers. No formation energy or thermal conductivity was compared.", "properties": {"density": {"bar": "met", "least_change_taken_as_resolved": "12%"}, "Young's modulus": {"bar": "missed, with an error in a change of 21% (23% among films), against a bar of 11% and 64% for predicting no change", "least_change_taken_as_resolved": "26%"}, "refractive index": {"bar": "missed, with an error in a change of 4.1% among films, against a bar of 3.5% and 19% for predicting no change", "least_change_taken_as_resolved": "7%"}, "dielectric constant κ": {"bar": "missed, with an error in a change of 37% (45% among films), against a bar of 15% and 90% for predicting no change", "least_change_taken_as_resolved": "57%"}, "Tauc gap": {"bar": "missed, with an error in a change of 23%, against a bar of 9% and 39% for predicting no change", "least_change_taken_as_resolved": "26%"}, "mean bond length": {"bar": "missed, with an error in a change of 2.7% among films, against a bar of 2% and 22% for predicting no change", "least_change_taken_as_resolved": "4%"}, "mean coordination number": {"bar": "missed, with an error in a change of 13% (15% among films), against a bar of 10% and 69% for predicting no change", "least_change_taken_as_resolved": "17%"}}}, "atoms_in_the_cell": {"O": 68, "Si": 26, "Zr": 8}, "density_g_per_cm3": 2.894, "youngs_modulus_gpa": 68.626, "mean_coordination": 4.412, "mean_bond_length_angstrom": 1.767, "formation_energy_ev_per_atom": -3.1, "bulk_modulus_gpa": 54.329, "shear_modulus_gpa": 26.61, "failures": [], "structure_from_the_learned_potential": {"cubic_cell_side_angstrom": 11.337, "positions_angstrom": {"O": [[6.513, 11.249, 8.972], [1.644, 9.189, 10.998], [4.421, 2.857, 4.713], [10.151, 4.848, 10.612], [6.122, 4.708, 9.32], [5.898, 9.076, 7.128], [2.283, 5.315, 7.618], [5.04, 4.154, 6.965], [10.663, 2.506, 9.264], [3.412, 10.231, 1.523], [6.747, 6.597, 6.777], [8.102, 10.255, 6.171], [6.05, 0.403, 6.502], [10.538, 1.08, 2.174], [7.834, 1.606, 10.497], [5.836, 2.28, 8.46], [10.328, 10.458, 4.514], [10.897, 0.301, 11.029], [9.858, 7.86, 10.133], [4.047, 8.361, 11.043], [6.067, 4.949, 4.756], [3.99, 0.483, 8.047], [10.598, 9.787, 1.749], [8.704, 1.193, 7.887], [3.684, 3.704, 9.172], [5.977, 9.361, 1.933], [10.356, 5.687, 4.698], [2.788, 6.653, 1.275], [8.413, 8.525, 0.786], [1.213, 4.213, 9.791], [10.595, 8.709, 6.639], [0.105, 6.898, 0.989], [7.977, 6.744, 4.528], [10.915, 3.608, 5.899], [7.878, 10.921, 0.738], [1.852, 2.525, 4.083], [8.073, 2.031, 1.77], [3.474, 5.264, 5.269], [10.093, 8.051, 3.699], [8.352, 4.605, 6.038], [1.164, 5.278, 2.853], [9.044, 10.757, 9.566], [5.713, 1.129, 0.79], [9.12, 6.008, 2.278], [5.979, 10.037, 4.632], [1.547, 0.774, 8.961], [3.498, 11.049, 10.531], [8.297, 9.859, 3.064], [4.176, 7.097, 7.122], [0.022, 2.833, 0.401], [5.185, 6.091, 0.066], [5.929, 7.303, 9.132], [10.079, 3.412, 3.038], [1.891, 7.185, 5.744], [7.717, 6.139, 10.806], [1.077, 7.508, 8.821], [3.625, 2.797, 2.115], [1.4, 7.851, 3.152], [10.217, 5.805, 7.413], [1.331, 9.628, 5.205], [10.952, 11.313, 6.727], [3.013, 6.12, 10.022], [8.827, 1.484, 4.25], [3.833, 0.661, 3.327], [2.547, 9.689, 8.566], [3.568, 8.679, 4.254], [1.713, 0.993, 1.056], [11.276, 9.757, 9.2]], "Si": [[7.529, 9.574, 1.657], [11.217, 9.929, 5.815], [7.965, 0.581, 9.244], [1.312, 6.663, 2.012], [1.349, 8.976, 9.398], [2.514, 4.854, 9.16], [5.163, 3.737, 8.509], [3.375, 2.262, 3.629], [7.262, 5.712, 5.534], [2.036, 8.293, 4.558], [7.312, 1.146, 0.641], [9.342, 2.009, 2.791], [3.161, 9.639, 0.059], [3.728, 6.769, 11.314], [9.959, 4.877, 6.123], [6.279, 6.079, 10.185], [5.675, 7.524, 7.555], [11.141, 3.632, 10.336], [0.153, 1.287, 0.862], [5.555, 0.781, 7.989], [9.886, 9.556, 3.17], [2.864, 11.228, 8.993], [9.376, 6.612, 3.72], [2.967, 6.235, 6.483], [4.748, 4.273, 5.392], [6.489, 10.19, 6.117]], "Zr": [[3.694, 1.06, 1.178], [0.377, 3.901, 3.986], [9.09, 0.562, 5.946], [10.887, 0.598, 8.905], [4.608, 9.99, 3.275], [9.919, 9.687, 11.161], [9.494, 6.384, 0.345], [10.538, 7.55, 8.252]]}}, "structure_relaxed_by_dft": {"cubic_cell_side_angstrom": 11.349, "positions_angstrom": {"O": [[6.52, 11.255, 8.987], [1.657, 9.197, 11.002], [4.426, 2.861, 4.714], [10.172, 4.858, 10.619], [6.134, 4.722, 9.319], [5.902, 9.09, 7.138], [2.274, 5.323, 7.628], [5.052, 4.154, 6.968], [10.668, 2.503, 9.272], [3.426, 10.248, 1.517], [6.742, 6.611, 6.771], [8.121, 10.259, 6.179], [6.079, 0.407, 6.514], [10.543, 1.081, 2.179], [7.843, 1.6, 10.507], [5.824, 2.277, 8.483], [10.335, 10.474, 4.533], [10.919, 0.297, 11.042], [9.876, 7.876, 10.167], [4.061, 8.369, 11.045], [6.063, 4.966, 4.755], [4.004, 0.457, 8.039], [10.617, 9.808, 1.764], [8.711, 1.186, 7.894], [3.693, 3.724, 9.182], [5.986, 9.377, 1.931], [10.373, 5.703, 4.718], [2.788, 6.673, 1.271], [8.435, 8.534, 0.799], [1.219, 4.208, 9.811], [10.615, 8.709, 6.649], [0.106, 6.939, 0.985], [7.991, 6.757, 4.528], [10.914, 3.608, 5.906], [7.897, 10.935, 0.748], [1.855, 2.528, 4.077], [8.087, 2.04, 1.765], [3.47, 5.266, 5.283], [10.112, 8.069, 3.72], [8.355, 4.624, 6.038], [1.155, 5.291, 2.838], [9.06, 10.768, 9.584], [5.723, 1.12, 0.794], [9.156, 6.012, 2.289], [5.98, 10.057, 4.639], [1.553, 0.772, 8.967], [3.504, 11.055, 10.529], [8.309, 9.873, 3.073], [4.174, 7.099, 7.142], [0.018, 2.829, 0.399], [5.184, 6.089, 0.055], [5.95, 7.315, 9.14], [10.099, 3.416, 3.052], [1.888, 7.195, 5.753], [7.727, 6.151, 10.825], [1.058, 7.508, 8.827], [3.641, 2.789, 2.112], [1.4, 7.863, 3.161], [10.229, 5.808, 7.432], [1.331, 9.643, 5.211], [10.963, 11.318, 6.747], [3.006, 6.138, 10.027], [8.821, 1.481, 4.247], [3.828, 0.656, 3.326], [2.54, 9.691, 8.565], [3.575, 8.685, 4.266], [1.71, 0.985, 1.076], [11.289, 9.766, 9.217]], "Si": [[7.542, 9.585, 1.663], [11.229, 9.94, 5.832], [7.977, 0.574, 9.252], [1.31, 6.686, 2.01], [1.346, 8.976, 9.404], [2.511, 4.863, 9.171], [5.171, 3.745, 8.514], [3.383, 2.258, 3.63], [7.261, 5.727, 5.529], [2.038, 8.304, 4.567], [7.326, 1.147, 0.643], [9.349, 2.016, 2.795], [3.176, 9.648, 0.053], [3.73, 6.777, 11.32], [9.965, 4.885, 6.138], [6.289, 6.088, 10.195], [5.676, 7.535, 7.563], [11.153, 3.629, 10.345], [0.152, 1.284, 0.869], [5.567, 0.778, 7.999], [9.899, 9.573, 3.184], [2.869, 11.233, 8.988], [9.398, 6.627, 3.731], [2.963, 6.243, 6.494], [4.751, 4.278, 5.395], [6.503, 10.201, 6.125]], "Zr": [[3.699, 1.063, 1.161], [0.385, 3.915, 3.996], [9.1, 0.567, 5.948], [10.907, 0.594, 8.913], [4.613, 10.001, 3.277], [9.937, 9.708, 11.189], [9.511, 6.392, 0.348], [10.525, 7.558, 8.273]]}}, "run_times": ["melt and quench on the learned potential PET-MAD-S 1.6 (with VASP's single points, to correct its pressure), 6 runs (99 to 102 atoms): 2,822 to 5,950 s each on 4 vCPUs (AMD EPYC, Intel Xeon).", "r²SCAN+rVV10 relaxation in VASP, 6 runs (99 to 102 atoms): 249 to 680 s each on 16 vCPUs (AMD EPYC, Intel Xeon).", "r²SCAN response to a field in VASP, 4 runs (99 to 102 atoms): 1,179 to 1,832 s each on 16 vCPUs (AMD EPYC, Intel Xeon).", "r²SCAN+rVV10 force constants in VASP, 4 runs (99 to 102 atoms): 522 to 751 s each on 16 vCPUs (AMD EPYC).", "r²SCAN+rVV10 elastic constants in VASP, 6 runs (99 to 102 atoms): 928 to 1,201 s each on 16 vCPUs (AMD EPYC).", "HSE06 levels in VASP, 4 runs (99 to 102 atoms): 134 to 236 s each on 16 vCPUs (AMD EPYC, Intel Xeon).", "r²SCAN optical spectrum in VASP, 4 runs (99 to 102 atoms): 450 to 854 s each on 16 vCPUs (AMD EPYC, Intel Xeon).", "r²SCAN response to a field in VASP (again, by damped steps, as the Born charges had missed their sum rule), 2 runs (102 atoms): 1,486 to 1,832 s each on 16 vCPUs (AMD EPYC, Intel Xeon)."]}